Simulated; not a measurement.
{"formula": "EuTe", "space_group": "Fm-3m", "property": "the optical frequencies, with the atoms that move in each", "method": {"name": "lattice dynamics at Γ, starting from the crystal as relaxed in BEEF-vdW", "program": "VASP 6.6.1", "run_in": "BEEF-vdW", "as_run": ["VASP calculated the vibrations at Γ from displacements in BEEF-vdW, for the relaxed crystal, in its magnetic order."], "in_general": "The harmonic frequencies at the zone centre of the primitive cell are calculated in the ground state's own method and magnetic order, for a metal or an insulator. They leave out the longitudinal shift, anharmonicity and the rest of the zone, so they can't show that a crystal is stable. Against 15 or more crystals' measurements, r²SCAN's and HSE06's highest frequency was typically 2 or 3% off, more if soft. Our DFT code gives the force constants, or VASP the forces on displaced atoms, from which our own scripts take them. The scripts impose the crystal's symmetry and the acoustic sum rule, and find the modes.", "caveats": ["The ground state's runs didn't search the filling of the open d or f shell, so a state of lower energy, perhaps with a gap, may have been missed."]}, "notes": ["VASP calculated the vibrations at Γ from displacements in BEEF-vdW, for the relaxed crystal, in its magnetic order."], "values": {"lowest_optical_vibration_at_Γ_in_cm⁻¹": 98, "highest_vibration_at_Γ_without_the_longitudinal_shift_in_cm⁻¹": 98}, "structure": {"cell": {"a": 6.658}, "sites": [["Eu", "4a", 0, 0, 0], ["Te", "4b", 0.5, 0.5, 0.5]], "relaxed_in": "BEEF-vdW", "starting_structure": "a measured one from the Crystallography Open Database"}, "notes_on_the_results": {"notes": ["Optical vibrations at Γ in cm⁻¹: 98 (×3). Its kinetic energy is 54% Te and 46% Eu.", "Each element's frequency in cm⁻¹, if one of its atoms moved in every primitive cell, all in step, with the other atoms held, as a root mean square over sites and directions: Eu 66 and Te 72. The root mean square of all the frequencies at Γ, with the three acoustic ones as zero, is 69 cm⁻¹."]}, "run_times": {"this_calculation": ["VASP, BEEF-vdW forces in one displaced cell for Γ phonons, 2 runs (2 atoms, 14×14×14 k-mesh, spin-polarised): 4.2 to 5.0 min each on 16 vCPUs (AMD EPYC)."]}}